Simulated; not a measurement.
{"material": "amorphous SiO₂/largely crystalline HfO₂ with an oxide layer of 50% Gd and 50% P", "family": "dipole layers between amorphous silica and largely crystalline hafnia", "design": {"dopant": "P", "codopant": "Gd", "share": 50}, "added_cations_1e14_per_cm2": {"Gd": 3.63, "P": 3.63}, "method": "Learned potentials made this structure. NEP89 quenched the two films, and PET-MAD relaxed them, and then, with every mass set to 25 u, melted the middle of the stack at 5000 K, held it at 3200 K for 4.5 ps, cooled it to 1400 K in 9 ps and then to 100 K, and relaxed it. r²SCAN in VASP at 420 eV (PAW, Γ point, dipole correction) then relaxed it for up to 12 steps, towards 0.12 eV/Å. Atoms tagged 0 stayed where the potentials put them, and those tagged 2 moved as one body. A threshold shift is the vacuum step of a blank, which is the same stack with a layer of HfO₂, less this stack's. The learned potential is poor for open 4f shells, so it melted Y in place of Gd, and only the DFT relaxation tells the two apart. There Gd is trivalent, with its 4f electrons held in the core, so their levels are left out of the gap. In trials with P alone, no chain of bonds joined the silica to the hafnia in 3 of 16 cells. The shift of such a cell is that of two separate faces with the oxide between them, and not of a bonded gate stack. Our DFT code has no PAW file of Eu, Gd or Yb with 4f in the core, so VASP calculated these cells. The undoped ones are our DFT code's.", "check_against_measurements": "This method missed its check: for six elements, differences between mean shifts were 0.32 V off, where 0.25 was allowed and predicting no change gives 0.44. That supports a large change's direction, and not its size. The other quantities are unchecked. Measured with Gd alone, in other stacks: about −0.35 V from a cap of unknown dose, though +0.11 V without the gate's silicon overlayer (Caraveo-Frescas et al., Applied Physics Letters, 2012). No measured shift was compared for P.", "limits": "There is no silicon channel, gate metal or fixed charge, and the layer was put at the interface by hand. The potentials have no explicit long-range electrostatics. PET-MAD's energies favour large dipoles more than r²SCAN's do, so it probably exaggerates differences between layers. The slab's free faces can set its gap. The melt's height is fixed by an assumed volume for each oxide, which the added thickness mostly repeats.", "note": "This is one small glass. Its step scatters from glass to glass by 0.6 to 1.2 V, depending on the layer, so only the mean of many is a prediction. A state's shares are of its weight inside VASP's PAW spheres, and another division would give other shares.", "zero_of_the_shifts": "The blank only adds HfO₂ to HfO₂, which should shift nothing, yet its vacuum step lies 0.26 ± 0.05 V from that of the stack with no layer, for an unknown cause. So the zero of these shifts is unsure by about that much, and those from the blank were mostly more negative than the measured ones.", "threshold_shift_of_all_cells_V": {"mean": -0.364, "standard_error": 0.089, "cells": 127, "mean_from_the_stack_with_no_layer": -0.092}, "r2SCAN": {"vacuum_step_hafnia_less_silica_eV": -1.214, "slab_gap_eV": 3.918, "highest_filled_state_shares": {"Si": 0.01, "O": 0.95, "Hf": 0.02, "Gd": 0.02, "P": 0.0}, "lowest_empty_state_shares": {"Si": 0.0, "O": 0.14, "Hf": 0.86, "Gd": 0.0, "P": 0.0}, "threshold_shift_V": -1.091, "largest_force_left_eV_per_angstrom": 0.146, "dopants": {"Gd": {"effective_coordination_number": 4.69, "oxygen_bond_angstrom": 2.265, "share_of_its_oxygens_on_Si": 0.5, "share_of_its_oxygens_on_Hf": 0.4}, "P": {"effective_coordination_number": 3.97, "oxygen_bond_angstrom": 1.534, "share_of_its_oxygens_on_Si": 0.19, "share_of_its_oxygens_on_Hf": 0.56}}, "Si_O_Si_bridges": 41, "oxygens_on_one_Si": 14, "O_O_bonds": 0}, "structure_from_the_learned_potentials": {"cell_angstrom": [10.5, 10.5, 30.0], "elements": "Si O Si Si Si O O Si O O Si O O O O O Si O Si O O O O Si O Si Si O O O O Si O O O Si Si Si O O O Si Si Si Si O Si O O O O O O Si O O Si O O O O O O O O O Si O O Si O O Hf Hf O O O O Hf O Hf O O O O O O O Hf O O O O Hf Hf O O O Hf Hf O O Hf Hf O O O Hf O O O O O O O Hf Hf O Hf O O O O O O O O Hf O Hf O Hf Hf O O Hf O Hf O Hf O Hf Hf O Gd O O O O O P P O O P O O O O P Gd O O Gd Gd O O O", "tags": "000101000001100001110101011000110100001110110110101011000011010011101011212221211122111211212222122122212211221122212211112211121211211221221111111111111111111111111111", "positions_angstrom": [[4.517, 4.554, 6.29], [3.075, 4.313, 6.984], [4.161, 9.939, 6.308], [6.658, 7.024, 10.798], [8.043, 7.101, 6.373], [3.972, 0.412, 10.392], [4.951, 3.144, 5.634], [3.866, 0.668, 8.788], [1.1, 3.578, 8.65], [8.564, 9.489, 8.739], [5.426, 1.963, 6.651], [7.289, 0.491, 10.868], [7.368, 3.223, 11.079], [9.339, 2.092, 8.379], [1.422, 2.11, 6.543], [8.844, 5.83, 5.777], [1.598, 0.598, 7.124], [4.148, 6.999, 13.975], [3.515, 8.497, 13.85], [6.666, 8.572, 10.29], [9.036, 8.365, 6.435], [5.657, 4.723, 13.505], [6.899, 2.22, 7.216], [9.406, 7.494, 11.713], [2.257, 0.732, 8.602], [4.731, 5.956, 12.88], [7.931, 9.575, 10.245], [7.51, 6.721, 7.871], [4.508, 1.939, 8.005], [8.569, 0.456, 6.482], [1.439, 0.015, 11.699], [2.56, 2.169, 13.682], [5.689, 4.797, 7.397], [3.501, 5.373, 12.05], [2.621, 10.382, 6.088], [6.006, 6.187, 8.169], [9.541, 4.578, 6.492], [8.461, 1.982, 6.997], [3.713, 3.199, 14.155], [5.872, 6.07, 9.748], [9.13, 9.079, 11.245], [9.264, 9.726, 7.272], [5.317, 3.214, 13.949], [3.048, 10.494, 11.721], [1.624, 3.633, 7.097], [8.788, 1.929, 12.466], [7.189, 1.771, 11.854], [5.227, 0.574, 5.836], [5.858, 6.863, 12.154], [0.638, 4.596, 6.233], [1.363, 2.853, 12.806], [5.017, 7.252, 7.449], [1.676, 1.433, 14.846], [5.197, 6.544, 17.144], [9.304, 4.631, 8.126], [4.519, 5.859, 5.299], [5.155, 7.275, 5.822], [0.322, 10.137, 7.316], [9.058, 7.538, 13.316], [3.566, 9.052, 12.311], [6.736, 7.377, 5.438], [3.456, 1.125, 12.824], [4.384, 8.617, 5.401], [4.37, 9.854, 7.947], [8.217, 6.615, 10.973], [9.949, 3.65, 10.62], [8.826, 3.49, 11.778], [8.979, 3.137, 5.975], [6.222, 7.533, 16.458], [10.008, 3.449, 9.011], [3.887, 9.018, 17.072], [0.289, 6.754, 11.472], [3.706, 2.843, 23.18], [1.82, 6.546, 20.451], [8.949, 1.432, 22.695], [3.708, 1.471, 24.655], [1.959, 3.961, 22.878], [3.742, 10.453, 20.916], [0.207, 2.846, 23.176], [6.936, 2.433, 20.928], [5.742, 0.651, 20.755], [0.734, 5.713, 14.338], [5.455, 1.432, 22.694], [3.704, 6.731, 24.626], [1.839, 4.965, 19.028], [3.567, 5.401, 20.766], [8.915, 9.906, 17.406], [1.961, 9.218, 22.866], [5.482, 6.282, 20.599], [8.514, 5.984, 16.167], [7.207, 4.292, 24.699], [0.323, 0.068, 20.51], [3.703, 4.289, 24.701], [0.21, 8.101, 23.147], [5.455, 5.439, 24.264], [8.955, 3.958, 22.884], [2.183, 7.756, 18.922], [3.712, 9.527, 24.685], [8.959, 0.176, 24.272], [2.052, 1.09, 20.513], [5.454, 3.959, 22.889], [0.209, 4.291, 24.693], [7.209, 8.098, 23.151], [7.359, 3.691, 19.426], [0.206, 6.731, 24.618], [5.452, 6.686, 22.672], [0.373, 2.637, 21.059], [8.922, 6.841, 20.618], [5.464, 9.216, 22.869], [1.959, 6.691, 22.668], [3.607, 2.572, 20.872], [9.031, 2.463, 19.296], [7.204, 1.473, 24.656], [0.211, 9.529, 24.685], [0.208, 1.472, 24.646], [9.169, 1.019, 20.679], [3.711, 8.098, 23.148], [7.204, 6.731, 24.627], [9.369, 5.933, 14.327], [3.842, 7.834, 20.998], [0.171, 7.814, 21.048], [7.521, 5.31, 20.574], [8.951, 6.687, 22.669], [7.213, 9.528, 24.69], [7.125, 7.752, 21.025], [10.423, 5.375, 20.523], [5.504, 10.054, 19.107], [1.958, 5.439, 24.257], [2.512, 0.087, 18.739], [7.204, 2.845, 23.182], [1.788, 2.449, 18.767], [1.938, 1.077, 17.073], [8.956, 5.439, 24.259], [3.674, 6.272, 16.812], [7.558, 10.389, 20.64], [5.462, 0.177, 24.273], [1.962, 1.435, 22.693], [0.202, 3.755, 19.378], [8.959, 9.216, 22.867], [1.962, 0.177, 24.271], [5.455, 4.469, 19.515], [3.514, 3.896, 19.379], [3.737, 9.037, 19.314], [9.105, 4.707, 18.223], [1.992, 7.579, 16.586], [10.38, 1.443, 16.937], [6.046, 10.318, 16.466], [5.871, 2.991, 15.479], [5.947, 5.018, 16.959], [9.048, 4.526, 12.952], [9.968, 0.003, 16.499], [9.234, 6.101, 17.512], [0.169, 6.47, 17.266], [6.582, 2.762, 17.779], [5.573, 3.508, 16.913], [0.873, 9.793, 16.737], [6.084, 2.066, 13.015], [4.147, 3.292, 17.413], [3.777, 0.829, 16.238], [4.611, 10.042, 16.127], [7.005, 8.937, 17.872], [5.279, 7.17, 18.761], [8.556, 7.112, 18.486], [0.151, 0.715, 13.242], [1.43, 5.11, 12.352], [9.607, 10.437, 15.018], [4.546, 9.51, 14.673], [2.114, 8.492, 14.594]]}, "structure_after_r2SCAN": {"cell_angstrom": [10.5, 10.5, 30.0], "elements": "Si O Si Si Si O O Si O O Si O O O O O Si O Si O O O O Si O Si Si O O O O Si O O O Si Si Si O O O Si Si Si Si O Si O O O O O O Si O O Si O O O O O O O O O Si O O Si O O Hf Hf O O O O Hf O Hf O O O O O O O Hf O O O O Hf Hf O O O Hf Hf O O Hf Hf O O O Hf O O O O O O O Hf Hf O Hf O O O O O O O O Hf O Hf O Hf Hf O O Hf O Hf O Hf O Hf Hf O Gd O O O O O P P O O P O O O O P Gd O O Gd Gd O O O", "tags": "000101000001100001110101011000110100001110110110101011000011010011101011212221211122111211212222122122212211221122212211112211121211211221221111111111111111111111111111", "positions_angstrom": [[4.517, 4.554, 6.29], [3.075, 4.313, 6.984], [4.161, 9.939, 6.308], [6.825, 6.897, 10.815], [8.043, 7.101, 6.373], [4.063, 0.4, 10.363], [4.951, 3.144, 5.634], [3.866, 0.668, 8.788], [1.1, 3.578, 8.65], [8.564, 9.489, 8.739], [5.426, 1.963, 6.651], [7.498, 0.376, 10.919], [7.557, 3.12, 11.174], [9.339, 2.092, 8.379], [1.422, 2.11, 6.543], [8.844, 5.83, 5.777], [1.598, 0.598, 7.124], [4.245, 6.783, 13.87], [3.825, 8.361, 13.729], [6.814, 8.469, 10.408], [9.036, 8.365, 6.435], [5.895, 4.535, 13.572], [6.899, 2.22, 7.216], [9.625, 7.332, 11.6], [2.257, 0.732, 8.602], [4.976, 5.723, 12.873], [8.077, 9.464, 10.281], [7.51, 6.721, 7.871], [4.508, 1.939, 8.005], [8.569, 0.456, 6.482], [1.646, -0.198, 11.713], [2.822, 1.994, 13.712], [5.689, 4.797, 7.397], [3.832, 5.078, 11.965], [2.621, 10.382, 6.088], [6.006, 6.187, 8.169], [9.541, 4.578, 6.492], [8.461, 1.982, 6.997], [3.983, 2.991, 14.224], [5.934, 6.05, 9.752], [9.352, 8.918, 11.146], [9.264, 9.726, 7.272], [5.575, 3.013, 13.976], [3.251, 10.35, 11.702], [1.624, 3.633, 7.097], [9.003, 1.807, 12.524], [7.405, 1.639, 11.899], [5.227, 0.574, 5.836], [6.124, 6.648, 12.213], [0.638, 4.596, 6.233], [1.617, 2.67, 12.839], [5.017, 7.252, 7.449], [1.985, 1.244, 14.891], [5.727, 6.207, 17.016], [9.304, 4.631, 8.126], [4.519, 5.859, 5.299], [5.155, 7.275, 5.822], [0.322, 10.137, 7.316], [9.34, 7.409, 13.215], [3.869, 8.908, 12.191], [6.736, 7.377, 5.438], [3.675, 0.934, 12.839], [4.384, 8.617, 5.401], [4.37, 9.854, 7.947], [8.394, 6.474, 10.892], [10.072, 3.558, 10.626], [9.03, 3.368, 11.845], [8.979, 3.137, 5.975], [6.739, 7.19, 16.296], [10.008, 3.449, 9.011], [4.408, 8.674, 16.923], [0.487, 6.555, 11.332], [4.246, 2.446, 23.034], [2.348, 6.18, 20.302], [9.489, 1.036, 22.548], [4.248, 1.074, 24.508], [2.499, 3.564, 22.732], [4.253, 10.071, 20.801], [0.747, 2.45, 23.029], [7.466, 2.082, 20.81], [6.218, 0.324, 20.612], [1.135, 5.632, 14.187], [5.994, 1.036, 22.548], [4.244, 6.334, 24.479], [2.365, 4.6, 18.926], [4.097, 5.052, 20.646], [9.398, 9.738, 17.591], [2.501, 8.821, 22.72], [6.013, 5.931, 20.465], [9.004, 5.685, 16.088], [7.746, 3.895, 24.552], [0.84, -0.275, 20.387], [4.243, 3.892, 24.554], [0.75, 7.704, 23.0], [5.994, 5.042, 24.118], [9.495, 3.561, 22.737], [2.732, 7.381, 18.771], [4.252, 9.13, 24.538], [9.499, -0.22, 24.126], [2.568, 0.718, 20.404], [5.994, 3.562, 22.742], [0.748, 3.894, 24.547], [7.749, 7.701, 23.004], [7.886, 3.349, 19.324], [0.746, 6.334, 24.472], [5.992, 6.289, 22.526], [0.925, 2.272, 20.925], [9.459, 6.477, 20.492], [6.004, 8.819, 22.723], [2.499, 6.294, 22.522], [4.179, 2.174, 20.755], [9.542, 2.143, 19.231], [7.744, 1.076, 24.509], [0.751, 9.132, 24.538], [0.748, 1.075, 24.499], [9.662, 0.638, 20.533], [4.25, 7.702, 23.002], [7.744, 6.334, 24.48], [9.77, 5.85, 14.251], [4.389, 7.471, 20.857], [0.716, 7.431, 20.91], [8.052, 4.968, 20.43], [9.49, 6.291, 22.522], [7.753, 9.131, 24.543], [7.664, 7.384, 20.888], [10.935, 5.01, 20.364], [5.985, 9.724, 18.967], [2.498, 5.042, 24.11], [3.041, -0.267, 18.636], [7.744, 2.448, 23.035], [2.346, 2.104, 18.684], [2.431, 0.752, 17.023], [9.496, 5.042, 24.113], [4.217, 5.905, 16.645], [8.031, 10.049, 20.526], [6.001, -0.22, 24.127], [2.502, 1.038, 22.546], [0.727, 3.383, 19.251], [9.499, 8.819, 22.721], [2.502, -0.22, 24.124], [5.979, 4.115, 19.432], [4.037, 3.54, 19.308], [4.245, 8.681, 19.187], [9.63, 4.342, 18.078], [2.51, 7.222, 16.395], [10.886, 1.192, 17.008], [6.526, 10.0, 16.304], [6.279, 2.712, 15.419], [6.487, 4.682, 16.923], [9.338, 4.399, 12.995], [10.421, -0.237, 16.607], [9.765, 5.747, 17.41], [0.692, 6.104, 17.138], [7.1, 2.409, 17.685], [6.081, 3.189, 16.87], [1.295, 9.508, 16.772], [6.265, 1.859, 13.013], [4.663, 2.96, 17.37], [4.224, 0.485, 16.103], [5.092, 9.723, 15.981], [7.495, 8.612, 17.762], [5.801, 6.826, 18.624], [9.108, 6.761, 18.383], [0.391, 0.513, 13.307], [1.721, 4.91, 12.184], [9.972, 10.187, 15.155], [5.021, 9.206, 14.52], [2.462, 8.507, 14.529]]}, "run_times": ["melt and quench of 2 cells with the learned potential PET-MAD, 64 runs (168 atoms): 2,026 to 5,715 s each on 4 vCPUs (AMD EPYC, Intel Xeon).", "r²SCAN relaxation in VASP, 127 runs (168 atoms): 1,042 to 12,945 s each on 16 vCPUs (AMD EPYC, Intel Xeon).", "HSE06 single point in VASP, 4 runs (168 atoms): 2,112 to 3,821 s each on 16 vCPUs (AMD EPYC)."]}